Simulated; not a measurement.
{"formula": "BaNbO2N", "space_group": "P4mm", "property": "Seebeck coefficient against doping and temperature", "of": {"carriers": "electrons"}, "method": {"name": "Boltzmann equation at a constant relaxation time, on HSE06's bands with spin–orbit coupling, as our own script fitted them to its levels and r²SCAN's", "program": "The DFT code and BoltzTraP2 26.3.1", "known_error": "In our only tests with gaps over 1 eV in r²SCAN, on three oxides and TiCoSb, whose gaps reach 2.2 eV, it fell short of all 14 measured coefficients, typically by a third."}, "notes": ["BoltzTraP2 interpolated the bands from 432 k-points that symmetry leaves distinct, and misses further points near the edges by about 1 meV.", "Each mass is that of one parabolic band with as many electrons and the same conductivity or Seebeck coefficient.", "While one sign of carrier conducts, the coefficient depends on how the relaxation time changes with energy, and not on its length. The second set of values has scattering in proportion to the density of states, which in doped crystals missed measurements by more, nearly always falling short, and sometimes had the wrong sign.", "The highest power factor is sought among the dopings of 10¹⁷ to 10²¹ per cm³ that give the coefficient the carriers' own sign, and leave the Fermi level within 0.5 eV of the gap.", "Doping only moves the Fermi level in the static crystal's bands, which is crude at 10²¹ per cm³. Phonon drag and polarons are left out, and whether the crystal can be so doped or so heated isn't calculated.", "The remaining notes are on the crystal's structure and ground state.", "The gap in r²SCAN is typically 20 to 30% too narrow, by our tests."], "caution": "Some of these results are doubtful; see the notes after them.", "structure": {"cell": {"a": 4.051, "c": 4.468}, "sites": [["Ba", "1a", 0, 0, 0], ["Nb", "1b", 0.5, 0.5, 0.4876], ["O", "2c", 0.5, 0, 0.5597], ["N", "1b", 0.5, 0.5, 0.0855]], "relaxed_in": "r²SCAN", "starting_structure": "a calculated one from the Open Quantum Materials Database"}, "values": {"net_doping_per_cm3": [1e+18, 1e+19, 1e+20, 1e+21], "seebeck_coefficient_microvolt_per_K": {"300 K": [-496, -301, -131, -25], "600 K": [-591, -394, -205, -51], "900 K": [-639, -442, -247, -73]}, "seebeck_coefficient_with_scattering_by_density_of_states_microvolt_per_K": {"300 K": [-437, -244, -86, -21], "600 K": [-538, -342, -163, -42], "900 K": [-598, -401, -213, -61]}, "seebeck_coefficient_by_axis_microvolt_per_K": {"a": {"300 K": [-496, -301, -132, -25], "600 K": [-592, -395, -206, -51], "900 K": [-640, -442, -248, -73]}, "c": {"300 K": [-472, -276, -96, -12], "600 K": [-543, -345, -152, -27], "900 K": [-584, -386, -191, -47]}}, "conductivity_over_relaxation_time_1e18_per_ohm_m_s": {"300 K": [0.05, 0.5, 4.9, 44], "600 K": [0.049, 0.48, 4.8, 43], "900 K": [0.047, 0.47, 4.7, 42]}, "conductivity_over_relaxation_time_by_axis_1e18_per_ohm_m_s": {"a": {"300 K": [0.073, 0.73, 7.2, 65], "600 K": [0.071, 0.71, 7.1, 64], "900 K": [0.07, 0.69, 6.9, 63]}, "c": {"300 K": [0.0038, 0.038, 0.31, 0.86], "600 K": [0.0028, 0.027, 0.23, 0.86], "900 K": [0.0021, 0.021, 0.19, 0.86]}}, "fermi_level_above_the_conduction_band_bottom_eV": {"300 K": [-0.08, -0.02, 0.07, 0.33], "600 K": [-0.22, -0.1, 0.04, 0.33], "900 K": [-0.38, -0.2, -0.01, 0.33]}, "conductivity_mass_in_electron_masses": {"300 K": [0.56, 0.56, 0.57, 0.65], "600 K": [0.58, 0.58, 0.59, 0.65], "900 K": [0.6, 0.6, 0.61, 0.67]}, "seebeck_mass_in_electron_masses": {"300 K": [1.0, 1.0, 1.1, 0.84], "600 K": [1.1, 1.1, 1.1, 0.85], "900 K": [1.0, 1.0, 1.0, 0.84]}, "highest_power_factor_over_relaxation_time_1e10_W_per_m_K2_s": {"300 K": 8.5, "600 K": 22, "900 K": 35}, "doping_at_that_power_factor_per_cm3": {"300 K": 1e+20, "600 K": 2e+20, "900 K": 3e+20}, "seebeck_coefficient_at_that_power_factor_microvolt_per_K": {"300 K": -111, "600 K": -148, "900 K": -161}, "gap_of_these_bands_eV": 2.68}, "ground_state": {"method": "r²SCAN", "program": "dft", "energy_above_hull_meV_per_atom": 25, "magnetic_order": "none"}, "notes_on_the_results": {"notes": ["The bands are r²SCAN's, corrected by a fit to HSE06's own levels at 86 k-points. Near the edges the fit misses a point that is left out of it by about 14 meV, on average.", "The bands have a gap of 2.68 eV, against a gap of 1.81 eV in r²SCAN with spin–orbit coupling.", "Within 0.3 eV of their bottom, the conduction bands have minima at Γ (one valley). Near the valence band's top the fit misses one of HSE06's own levels by 49 meV.", "The values without an axis are for grains of all orientations side by side. It can conduct under 5% as well along c as it does at best, so the coefficient there is of little use.", "The remaining notes are on the crystal's structure and ground state.", "The crystal lies 25 meV per atom above another structure of this formula, one from our own calculations in space group Pmc2_1."]}, "run_times": {"this_property": ["r²SCAN+SOC single point with band energies, 4 runs (5 atoms, 128 k-points): from 11 s (bands at 16 k-points) to 22 s (bands at 60 k-points) on 4 vCPUs (Intel Xeon), summing to 59 s.", "r²SCAN+SOC single point with band energies, 2 runs (5 atoms, 128 k-points): 22 s (bands at 245 k-points) and 25 s (bands at 214 k-points) on 16 vCPUs (Intel Xeon).", "Gaussian-process model of a hybrid's correction to the bands, 4 runs: 2 to 4 s each on 4 vCPUs (AMD EPYC), summing to 11 s.", "HSE06+SOC single point with band energies, 3 runs (5 atoms, 5×5×5 k-mesh, light settings): from 29 s (bands at 20 k-points) to 63 s (bands at 28 k-points) on 16 vCPUs, summing to 2.1 min.", "BoltzTraP2, band interpolation and Boltzmann transport (5 atoms, 10 bands, 432 irreducible k-points): 11 s on 4 vCPUs (AMD EPYC).", "BoltzTraP2, band interpolation and search for valleys (5 atoms, 10 bands, 432 irreducible k-points): 7 s on 4 vCPUs (AMD EPYC).", "Together these used 52 vCPU-minutes."]}}